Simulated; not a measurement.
{"property": "XPS core-level shifts at a defect", "host": "crystalline InGaZnO₄, with Ga and Zn ordered in rows", "formula": "InGaZnO4", "space_group": "P2/m", "defect": "Sn on a site of In next to an interstitial O", "symbol": "Sn_In–O_i(+1)", "charge": 1, "series": ["Core-level shifts of Sn in crystalline InGaZnO₄, with Ga and Zn ordered in rows", "Core-level shifts of the host's atoms around a guest on a site of In next to an interstitial O in crystalline InGaZnO₄, with Ga and Zn ordered in rows"], "method": "Every value is calculated by DFT, and not measured, in the plane-wave PAW program VASP 6.6.1. The cell has 168 sites, on a lattice from r²SCAN in our DFT code, with one mean-value k-point, a cutoff of 410 eV, a finer grid for the density than usual and the PAW files Ga_d_GW, In_d, O, Sn_d and Zn. The start is the lowest state of this charge in an earlier search of many sites, shapes and spins, in r²SCAN and HSE06. Its relaxation is in the meta-GGA r²SCAN, as a closed shell. That state's bonds, charges and core levels are used to choose at most three atoms, within 5.5 Å of the defect. On that structure, r²SCAN, the screened hybrid HSE06 and the GGA PBEsol give each one's binding energy as the difference of two total energies (ΔSCF), without and with a whole core hole. Its electron leaves the cell, the valence electrons relax, and the atoms and the other core electrons are held. The hole has no spin, and there is no spin–orbit coupling. Such an energy holds a constant of the PAW file, so only its shift is given, from a reference in the same supercell. Our own code aligns each cell with the perfect one by its far atoms' core levels, and takes out the potential of a charged defect's images, as Kumagai and Oba's point charges (Phys. Rev. B 89, 195205) in the crystal's calculated static permittivity. Bader charges are from critic2, with the smooth valence density summed in the whole density's basins, so they can differ from all-electron ones. The warm-ups start from neutral atoms' density, which in a charged cell draws a harmless warning from VASP's mixer (BRMIX).", "definitions": "A positive shift is to a higher binding energy. It's that between two peaks of one sample, with one Fermi level, in the limit of few defects. A defect that moves the Fermi level also moves all the peaks together, which isn't counted. A charged defect's own potential is counted, with no screening by free carriers or by a nearby defect of the other sign. The initial-state part is from the Kohn–Sham core level in the ground state, and the screening part is the rest, which is negative where the electrons screen the hole better than at the reference. The final state is the one that an SCF with a closed shell reached, and there are no satellites, widths or intensities. Few atoms lie beside a dilute defect, so a shift doesn't show that its peak could be seen. A small v is a vacancy.", "lab_check": "This method missed its lab check, whose mark was a mean miss of 25%. On 36 shifts of a host's atom with one or two known bonds changed, r²SCAN's mean miss was 0.63 eV, or 56% of the measured shifts' mean size (59% in HSE06 and 52% in PBEsol). Of the 34 that were measured at 0.3 eV or more, it gave 33 the right sign and 1 almost no shift, but it gave the smaller shift of Si–H in silicon the wrong sign. All are lines of O, C, Si, Ge or As, so no metal's line was checked, and none was measured at a lone defect in a bulk crystal. They are of the same bond at a surface, at an interface or in a film, where its strain, screening and charge differ. Our shift was too large in 13 of the 14 where our defect was charged (mostly O–H), and too small in 15 of the 22 where it was neutral. On 6 shifts between two forms of a guest, mostly in heavily doped or implanted samples, r²SCAN's mean miss was 2.55 eV (89%), with every sign right. Most of that miss is from two shifts in SiO₂ between forms of opposite charge, which it made about 2.5 times too large.", "known_error": "In our tests in r²SCAN, a cell about twice as large moved 35 shifts at 16 charged defects by a mean 0.02 eV (1.5% of their mean size) and at most 0.08, and 12 shifts at 6 neutral ones by a mean 0.04 eV (6%) and at most 0.15, at a deep defect in silicon. A cutoff of 600 eV with harder PAW files for the light elements moved 20 shifts by a mean 0.01 eV (0.7%). Like atoms' core levels in the perfect cells differ by up to 0.04 eV, and mostly by under 0.01, so a shift of under 0.1 eV means little. Searching 61 defects again, with three times the random moves, found a lower state at 7 of their 183 stable charges (4%).", "lines": [{"line": "Sn 3d", "atom": "Sn2", "which": "the defect's own Sn", "neighbours_in_r²SCAN": "6 O at 2.05 to 2.13 Å", "Bader_charge_in_r²SCAN_e": 2.5, "against": "the line of Sn_Ga(+1) in the same crystal", "shift_eV": {"r²SCAN": -0.27, "HSE06": -0.29, "PBEsol": -0.3}, "agreement_between_methods": "The three methods agree on the sign. They span 0.03 eV, or 10% of their mean size.", "parts_in_r²SCAN_eV": {"initial_state": -0.23, "screening": -0.04}, "alignment_and_images_included_in_r²SCAN_eV": -0.06, "reference_sites_in_r²SCAN": [{"neighbours": "5 O at 1.97 to 2.12 Å", "Bader_charge_e": 2.44}]}, {"line": "O 1s", "atom": "O1", "which": "part of the defect itself, on no site of O's own or sharing one", "neighbours_in_r²SCAN": "1 O at 1.45 Å, 1 Ga at 1.91 Å and 1 In at 2.18 Å", "Bader_charge_in_r²SCAN_e": -0.68, "against": "the mean line of O's sites in the perfect crystal", "shift_eV": {"r²SCAN": 2.25, "HSE06": 2.37, "PBEsol": 2.11}, "agreement_between_methods": "The three methods agree on the sign. They span 0.26 eV, or 12% of their mean size.", "parts_in_r²SCAN_eV": {"initial_state": 1.86, "screening": 0.39}, "alignment_and_images_included_in_r²SCAN_eV": 0.31, "reference_sites_in_r²SCAN": [{"share": 0.25, "neighbours": "2 Ga at 1.88 to 2.15 Å and 2 Zn at 1.97 to 1.98 Å", "Bader_charge_e": -1.3, "shift_from_the_mean_eV": 0.07}, {"share": 0.25, "neighbours": "2 Ga at 1.89 to 1.90 Å and 2 Zn at 1.99 to 2.34 Å", "Bader_charge_e": -1.3, "shift_from_the_mean_eV": 0.27}, {"share": 0.25, "neighbours": "1 Zn at 1.98 Å and 3 In at 2.15 to 2.17 Å", "Bader_charge_e": -1.28, "shift_from_the_mean_eV": -0.24}, {"share": 0.25, "neighbours": "1 Ga at 1.94 Å and 3 In at 2.21 to 2.23 Å", "Bader_charge_e": -1.3, "shift_from_the_mean_eV": -0.1}]}, {"line": "O 1s", "atom": "O3", "which": "of the O at and around the defect, the one with the largest initial-state shift, which is bonded to the defect's own O", "neighbours_in_r²SCAN": "1 O at 1.45 Å, 1 Sn at 2.06 Å and 1 In at 2.14 Å", "Bader_charge_in_r²SCAN_e": -0.71, "against": "the line of O on the same kind of site in the perfect crystal", "shift_eV": {"r²SCAN": 2.42, "HSE06": 2.51, "PBEsol": 2.32}, "shift_from_the_mean_line_of_all_its_sites_eV": {"r²SCAN": 2.31, "HSE06": 2.41, "PBEsol": 2.2}, "agreement_between_methods": "The three methods agree on the sign. They span 0.19 eV, or 8% of their mean size.", "parts_in_r²SCAN_eV": {"initial_state": 2.06, "screening": 0.36}, "alignment_and_images_included_in_r²SCAN_eV": 0.31, "reference_sites_in_r²SCAN": [{"share": 0.25, "neighbours": "2 Ga at 1.88 to 2.15 Å and 2 Zn at 1.97 to 1.98 Å", "Bader_charge_e": -1.3, "shift_from_the_mean_eV": 0.07}, {"share": 0.25, "neighbours": "2 Ga at 1.89 to 1.90 Å and 2 Zn at 1.99 to 2.34 Å", "Bader_charge_e": -1.3, "shift_from_the_mean_eV": 0.27}, {"share": 0.25, "neighbours": "1 Zn at 1.98 Å and 3 In at 2.15 to 2.17 Å", "Bader_charge_e": -1.28, "shift_from_the_mean_eV": -0.24}, {"is_this_atom's": true, "share": 0.25, "neighbours": "1 Ga at 1.94 Å and 3 In at 2.21 to 2.23 Å", "Bader_charge_e": -1.3, "shift_from_the_mean_eV": -0.1}]}], "structure_in_r²SCAN": {"shape": "One Sn lies on a 6-fold site of In, with 6 O at 2.05 to 2.13 Å. One O lies 0.77 Å from a 4-fold site of O, with 1 O at 1.45 Å, 1 Ga at 1.91 Å and 1 In at 2.18 Å. Those two atoms are 2.93 Å apart. Of the host's other atoms, these have drawn apart: Ga–O from 1.94 to 2.54 Å. The site of In that holds Sn is of kind 2 of 2, which has 6 O at 2.15 to 2.21 Å in the perfect crystal. The site of O that holds O and O is of kind 4 of 4, which has 1 Ga at 1.94 Å and 3 In at 2.21 to 2.23 Å in the perfect crystal.", "largest_force_eV_per_Å": 0.03, "triplet_above_the_closed_shell_at_this_structure_and_k_point_eV": 2.6, "nearest_and_most_shifted_atoms": {"columns": "atom, x, y and z (Å from the defect's middle), Bader charge (e), and initial-state shift (eV; Ga 2p, In 3d, O 1s and Sn 3d) from its own site in the perfect crystal, or for one of the defect's own atoms from its reference", "rows": ["O1 -0.318 -1.148 0.855 -0.68 +1.86", "Sn2 0.318 1.148 -0.854 +2.50 -0.23", "O3 0.832 -0.494 0.271 -0.71 +2.06", "Ga4 0.181 -0.934 2.684 +1.95 +0.20", "O5 0.265 2.934 -1.857 -1.30 +0.76", "O6 -1.255 0.105 -1.692 -1.28 +0.84", "O7 1.847 2.012 0.271 -1.28 +0.55", "O8 1.921 0.222 -1.897 -1.30 +0.51", "O9 -1.236 1.932 0.372 -1.30 +0.64", "In10 -1.489 -1.902 -0.819 +1.95 +0.34", "O11 -1.477 -1.880 2.883 -1.28 +0.16", "O12 0.236 0.966 2.648 -1.29 +0.28", "O13 -3.096 -0.917 0.253 -1.27 +0.31", "O14 1.843 -1.839 2.619 -1.29 +0.25", "O15 -1.461 -3.778 0.279 -1.28 +0.19", "In16 2.017 -1.850 -0.889 +1.95 +0.40", "O17 0.264 -2.736 -1.712 -1.27 +0.48"]}, "references": {"Sn_Ga(+1)": "One Sn lies on a 5-fold site of Ga, with 5 O at 1.97 to 2.12 Å."}, "primitive_cell_Å": ["6.6346 0.0248 0.0275", "-1.6479 2.8543 0.0000", "1.6985 0.9806 8.6074"], "supercell_matrix": [[-2, -3, 1], [0, 3, -1], [-1, -3, -1]], "nearest_image_Å": 13.2}, "run_times": ["r²SCAN relaxation in VASP, with core levels and a triplet's single point, 2 runs (168 to 169 atoms): 1,719 to 3,264 s each on 16 vCPUs (AMD EPYC, Intel Xeon).", "r²SCAN relaxation of the perfect cell in VASP, with core levels (168 atoms): 1,183 s on 16 vCPUs (AMD EPYC).", "r²SCAN single point in VASP, and its Bader charges in critic2, 3 runs (168 to 169 atoms): 760 to 1,367 s each on 16 vCPUs (AMD EPYC).", "r²SCAN single points without a core hole and with each, in VASP, from a semilocal warm-up, 3 runs (168 to 169 atoms): 1,573 to 2,745 s each on 16 vCPUs (AMD EPYC).", "HSE06 single point without a core hole, in VASP, from a semilocal warm-up, 3 runs (168 to 169 atoms): 2,800 to 3,777 s each on 16 vCPUs (AMD EPYC, Intel Xeon).", "HSE06 single point with a core hole, in VASP, from a semilocal warm-up, 8 runs (168 to 169 atoms): 2,719 to 4,198 s each on 16 vCPUs (AMD EPYC, Intel Xeon).", "PBEsol single points without a core hole and with each, in VASP, from a semilocal warm-up, 3 runs (168 to 169 atoms): 537 to 3,202 s each on 16 vCPUs (AMD EPYC, Intel Xeon).", "PBEsol single point without a core hole, in VASP, from a semilocal warm-up (168 atoms): 293 s on 16 vCPUs (AMD EPYC)."]}